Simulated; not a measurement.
{"formula": "Hf6MnZn5", "space_group": "Immm", "property": "orbital make-up of the electronic states", "method": {"name": "r²SCAN, with Löwdin's projections of the states", "program": "our DFT code", "known_error": "In our tests on 61 crystals, our DFT code and VASP agreed within 0.05 eV on a centre and 1 point on a share nine times in ten, but another choice of orbitals often changes a share by 10 to 60% of itself, and typically moves a centre by 0.1 eV, or by 0.3 for an early metal's d and 0.7 for a metal's p."}, "notes": ["Our DFT code projects the states on free atoms' orbitals, made orthogonal by Löwdin's method, and our own script averages over energy, so counts and shares are approximate.", "A shell's centre is the mean energy of the middle 80% of its filled states, over all its element's atoms, and its marks are the means around their 10% and 90% points. Its count includes its share of the bonds, so a formally empty shell has one too.", "In our tests against measurement (in arXiv:1505.05245 and arXiv:2007.11150), r²SCAN put the d states of Zn and Cd 1.6 to 3.2 eV too high.", "Energies are from the Fermi level, and states are counted down to −12 eV, or −17 for Hf 5d and Zn 3d. A shell may have gaps between its marks, so its centre is a mean and needn't be a level. Weight in a distant band can pull a mark far out, and the centre too.", "Densities of states are of both spins, and are converged to about 5%, except beside narrow peaks and in dips. Those at the Fermi level are averaged over about 0.1 eV, so beside a steep edge they take in its tail.", "The rest of the states lies in shells that aren't named, such as most elements' outer s, or in no orbital, as between the atoms. Most metals' empty p shells aren't projected on, so their neighbours' counts and shares take in part of that weight.", "These states are calculated without spin–orbit coupling, which would split Hf 5d."], "values": {"filled_shells": {"Hf 5d": {"electrons_per_atom": 3.5, "centre_eV": -2.0, "lower_mark_eV": -5.3, "upper_mark_eV": -0.4}, "Mn 3d": {"electrons_per_atom": 6.0, "centre_eV": -1.43, "lower_mark_eV": -2.5, "upper_mark_eV": -0.9}, "Zn 3d": {"electrons_per_atom": 9.9, "centre_eV": -7.38, "lower_mark_eV": -7.6, "upper_mark_eV": -7.2}}, "states_at_the_fermi_level_per_eV_per_atom": 0.39, "mean_states_per_eV_per_atom_in_ranges_from_the_fermi_level": {"−1.5 to 0 eV": 0.9, "−0.3 to 0 eV": 0.56, "0 to 0.3 eV": 0.24, "0 to 1.5 eV": 0.65}, "shares_at_the_fermi_level_percent": {"Hf 5d": 81, "Mn 3d": 4, "Zn 3d": 1, "the rest": 13}, "states_at_the_fermi_level_per_eV_per_atom_of_its_element": {"Hf 5d": 0.63, "Mn 3d": 0.19, "Zn 3d": 0.01}}, "structure": {"cell": {"a": 4.615, "b": 6.534, "c": 13.777}, "sites": [["Hf", "4g", 0, 0.2407, 0], ["Hf", "8l", 0, 0.256, 0.3378], ["Mn", "2b", 0, 0.5, 0.5], ["Zn", "2c", 0.5, 0.5, 0], ["Zn", "4i", 0, 0, 0.1713], ["Zn", "4j", 0.5, 0, 0.3334]], "relaxed_in": "r²SCAN", "starting_structure": "a calculated one from the Alexandria database"}, "ground_state": {"method": "r²SCAN", "program": "our DFT code", "energy_above_hull_meV_per_atom": 22, "magnetic_order": "none"}, "notes_on_the_results": {"notes": ["Within 1.5 eV of the Fermi level the density of states, per eV and atom and averaged over about 0.1 eV, is highest (1.38) at −1.25 eV. It stays above half of that from −1.58 to −0.28 eV, which reaches beyond those 1.5 eV. Within 1.5 eV of the Fermi level it is lowest (0.11) at +0.40 eV."]}, "run_times": {"this_property": ["Our DFT code, r²SCAN single point with density of states (12 atoms, 8×8×8 k-mesh, 15×15×15 k-mesh for the density of states): 88 s on 16 vCPUs (AMD EPYC)."]}}